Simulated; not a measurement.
{"formula": "CuSbO3F", "space_group": "P-1", "property": "lattice thermal conductivity", "of": {"temperature_K": 600}, "method": {"name": "the phonons' Boltzmann equation with three-phonon, four-phonon and isotope scattering but none by spins, and wave-like tunnelling between branches, on forces from r²SCAN", "program": "The DFT code, phono3py 4.13 and FourPhonon 1.3, with our own scripts for the force constants", "known_error": "In our test of r²SCAN near 300 K on 7 crystals with such strongly damped phonons, it was typically a factor of 1.4 from the measured value, and mostly too low. None of those was a metal or a magnet, or held hydrogen."}, "notes": ["The crystal is taken as perfectly ordered, and any mixing of its elements on one kind of site, as in a solid solution, would usually lower the conductivity, and greatly if their masses differ widely.", "The conductivity is a mean over directions, for the perfect lattice as it is at 0 K, whether or not that survives to this temperature.", "The force constants were fitted to the forces in 70 randomly displaced supercells, with Born charges found by perturbation theory with PBEsol+U, on the crystal as relaxed in that, with a U of 7 eV on Cu.", "The forces are those of the antiferromagnetic state that was calculated, at 0 K. Heat that the spins carry is left out, and so is their scattering of phonons. That scattering would lower the lattice's part, above all where the spins are disordered. In our test at 300 K, MnF₂, MnO and MnTe, and NiO and Fe₂O₃ with a U, came out at 0.7 to 1.4 times their measured conductivities, but Cr₂O₃ at 3.4 times.", "The strongest bonds set the cubic forces' share, which says little of a loosely held atom.", "The carriers' medians are weighted by the heat that each mode carries, and that of the free path needn't be the product of the other two. These medians follow whichever modes still carry the heat, so more scattering can raise them.", "The carriers' speed along a direction is only its part that way, and the figures that name no direction are of the mean.", "Branches are counted from the lowest at each wavevector.", "The phonons' mesh has 637 wavevectors, and a listed mode's share of the heat is that of all its equivalent wavevectors together. The modes nearest Γ also stand for the longer waves that the mesh misses, so their shares, and those of the lowest frequencies, depend on the mesh. The four-phonon rates are sampled at random, so the lifetime and share of a mode that is scattered mostly that way can be far off.", "Tunnelling between branches is in the conductivity, and is left out of the shares of the heat and of the medians.", "The heat capacity and the diffusivity too are the vibrations' alone.", "Wavevectors q are in the reciprocal axes of the conventional cell.", "The values leave out spin–orbit coupling.", "The remaining notes are on the crystal's structure and ground state.", "r²SCAN can choose the wrong magnetic order, or give one to a crystal that really has none."], "caution": "Some of these results are doubtful; see the notes after them.", "values": {"conductivity_W_per_m_K": 3.6, "conductivity_by_axis_W_per_m_K": {"a": 4.0, "b": 3.2, "c": 4.1}, "principal_conductivities_W_per_m_K": [2.1, 3.9, 4.9], "isotopically_pure_conductivity_W_per_m_K": 3.7, "conductivity_in_100_nm_grains_W_per_m_K": 2.9, "conductivity_by_axis_within_one_100_nm_grain_W_per_m_K": {"a": 3.3, "b": 2.6, "c": 3.2}, "frequency_below_which_heat_is_carried_in_100_nm_grains_cm-1": {"50%": 69, "90%": 278}, "percent_of_heat_by_the_lowest_three_branches_in_100_nm_grains": 69, "lattice_thermal_diffusivity_mm2_per_s": 1.2, "isochoric_heat_capacity_MJ_per_m3_K": 3.17, "heat_carriers": {"median_free_path_nm": 19, "median_speed_km_per_s": 3.0, "median_lifetime_ps": 5.1, "percent_of_heat_capacity_that_carries_half_the_heat": 0.72}, "heat_carriers_along_the_best_direction": {"median_speed_km_per_s": 2.5, "median_lifetime_ps": 5.3, "percent_of_heat_capacity_that_carries_half_the_heat": 0.42}, "heat_carriers_along_the_worst_direction": {"median_speed_km_per_s": 1.6, "median_lifetime_ps": 4.8, "percent_of_heat_capacity_that_carries_half_the_heat": 0.65}, "frequency_below_which_heat_is_carried_cm-1": {"50%": 60, "90%": 225}, "percent_of_heat_by_frequency_cm-1": {"0 to 50": 37, "50 to 100": 39, "100 to 150": 8, "150 to 200": 5, "200 to 250": 3, "250 to 300": 2, "300 to 350": 2, "over 350": 5}, "percent_of_heat_by_branch": {"1": 23, "2": 27, "3": 25, "4": 3, "5": 2, "6": 2, "7 to 36": 18}, "modes_that_carry_the_most_heat": [{"branch": 3, "at": "q = (0, 1/7, 1/7)", "equivalent_wavevectors": 2, "frequency_cm-1": 57, "speed_km_per_s": 6.6, "lifetime_ps": 14, "percent_of_heat": 3.1}, {"branch": 3, "at": "q = (0, 1/7, 0)", "equivalent_wavevectors": 2, "frequency_cm-1": 41, "speed_km_per_s": 6.2, "lifetime_ps": 13, "percent_of_heat": 2.6}, {"branch": 1, "at": "q = (1/13, 0, 0)", "equivalent_wavevectors": 2, "frequency_cm-1": 18, "speed_km_per_s": 3.0, "lifetime_ps": 65, "percent_of_heat": 2.6}, {"branch": 2, "at": "q = (1/13, 0, 0)", "equivalent_wavevectors": 2, "frequency_cm-1": 24, "speed_km_per_s": 4.1, "lifetime_ps": 29, "percent_of_heat": 2.2}, {"branch": 3, "at": "q = (1/13, 0, 0)", "equivalent_wavevectors": 2, "frequency_cm-1": 37, "speed_km_per_s": 5.4, "lifetime_ps": 16, "percent_of_heat": 2.1}, {"branch": 3, "at": "q = (0, 0, 1/7)", "equivalent_wavevectors": 2, "frequency_cm-1": 54, "speed_km_per_s": 6.4, "lifetime_ps": 9.1, "percent_of_heat": 2.0}, {"branch": 2, "at": "q = (0, 1/7, 0)", "equivalent_wavevectors": 2, "frequency_cm-1": 24, "speed_km_per_s": 4.4, "lifetime_ps": 17, "percent_of_heat": 1.8}, {"branch": 3, "at": "q = (1/13, 1/7, 1/7)", "equivalent_wavevectors": 2, "frequency_cm-1": 53, "speed_km_per_s": 5.9, "lifetime_ps": 9.7, "percent_of_heat": 1.6}], "heat_capacity_weighted_anharmonic_linewidth_percent_of_frequency": 4.5, "cubic_forces_at_classical_thermal_displacements_percent_of_harmonic": 22, "four_phonon_percent_of_heat_carrying_phonons_scattering": 15, "tunnelling_percent_of_conductivity": 13}, "structure": {"cell": {"a": 3.876, "b": 6.641, "c": 6.664, "alpha": 59.33, "beta": 83.22, "gamma": 79.62}, "sites": [["Cu", "2i", 0.2298, 0.3465, 0.2003], ["Sb", "2i", 0.2404, 0.185, 0.7784], ["O", "2i", 0.1688, 0.4036, 0.894], ["O", "2i", 0.2483, 0.9101, 0.1338], ["O", "2i", 0.2917, 0.371, 0.4567], ["F", "2i", 0.3428, 0.8952, 0.7368]], "relaxed_in": "r²SCAN", "starting_structure": "a calculated one from the Open Quantum Materials Database"}, "ground_state": {"method": "r²SCAN", "program": "dft", "energy_above_hull_meV_per_atom": 112, "magnetic_order": "antiferromagnetic"}, "notes_on_the_results": {"notes": ["The direction of the lowest principal value lies 27° from the normal to a and c.", "The conductivity would be 18% higher without four-phonon scattering, and unchanged in the relaxation-time approximation.", "Our own correction for the longest sound waves, which phono3py's mesh samples poorly, gives 13% of the conductivity.", "The grains' walls are taken to scatter every phonon. The conductivity in grains includes 0.46 W/(m K) of tunnelling, which was calculated again with the walls' scattering added to the modes' widths. The values by axis within one grain include tunnelling.", "Tunnelling isn't calculated again for the mean values without four-phonon scattering and with one isotope of each element, but is held at 0.46 W/(m K).", "By the fitted force constants, the lowest optical mode at Γ is 109 cm⁻¹, moving the atoms mostly along a, with 55% of its kinetic energy on Cu, 32% on Sb and 11% on O; and the lowest mode of the waves that double the cell, at q = (0, 1/2, 1/2), is 34 cm⁻¹, with 68% of its kinetic energy on Sb and 26% on O. Under 40 cm⁻¹ the fit can be off by tens of cm⁻¹, and can hide a weak instability. A mode can be low because its atoms are heavy, so these shares needn't show which atom is held most loosely.", "At 600 K its phonons are strongly damped. Heat then also shifts their frequencies, which is left out, and can change the value by a third or more.", "A separate calculation of its harmonic spectrum, by frozen waves, found no imaginary mode at its own wavevectors.", "The remaining notes are on the crystal's structure and ground state.", "Without a U, the gap in r²SCAN of a compound with moments on an open d shell can be several times too narrow."]}, "run_times": {"this_property": ["Drawing of randomly displaced supercells: 3 s on 4 vCPUs (Intel Xeon).", "r²SCAN single point, 74 runs (spin-polarised): from 23 s (72 atoms, 2×2×2 k-mesh) to 2.1 min (120 atoms, 12 k-points) on 16 vCPUs, summing to 68 min.", "PBEsol+U single point, 4 runs (24 atoms, spin-polarised): from 8 s (48 k-points) to 43 s (192 k-points) on 16 vCPUs, summing to 87 s.", "PBEsol+U single point, 2 runs (24 atoms, 3×3×3 k-mesh, spin-polarised, light settings): 10 s each on 4 vCPUs (AMD EPYC).", "PBEsol+U search for the lowest filling of the orbitals, 2 runs (24 atoms, 12 k-points, spin-polarised, light settings): 8 to 13 s each on 4 vCPUs (AMD EPYC).", "PBEsol+U relaxation, 2 runs (24 atoms, spin-polarised): 16 s (80 k-points, 2 steps) and 26 s (48 k-points, 8 steps) on 16 vCPUs (AMD EPYC).", "PBEsol+U single point with band energies, 2 runs (24 atoms, 150 k-points, spin-polarised): 25 s (bands at 37 k-points) and 55 s (bands at 259 k-points) on 16 vCPUs (AMD EPYC).", "PBEsol+U DFPT permittivity and Born charges with their ground state (24 atoms, 100 k-points, further k-points of its own for the field's response, spin-polarised): 2.4 min on 16 vCPUs (AMD EPYC).", "phono3py and FourPhonon, phonon Boltzmann transport with three-phonon scattering and randomly sampled four-phonon processes, after a fit of force constants to given forces (12 atoms, 637 three-phonon q-points): 6.5 min on 16 vCPUs (AMD EPYC).", "Together these used 22 vCPU-hours."]}}